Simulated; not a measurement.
{"formula": "PdTe4", "space_group": "Pmna", "property": "electric field gradients and quadrupole couplings", "method": {"name": "r²SCAN+rVV10", "program": "our DFT code", "known_error": "In our tests on 74 crystals, 83 quadrupole couplings of various elements lay typically 10% from the measured ones, and within 25% four times in five, though small ones can be far off."}, "notes": ["The gradients are for atoms at rest. Vzz is the tensor's principal value of largest size. A coupling is the size of eQVzz/h, for the isotope's tabulated quadrupole moment Q (Stone, IAEA, INDC(NDS)-0833, 2021). A site's number counts its element's sites in the structure's order.", "Spin–orbit coupling is left out, which can move the gradients at and beside Te. In our tests it moved some heavy elements' by next to nothing, and Bi's in Bi₂Se₃ by over half.", "The gradient at Pd is what is left of large parts that cancel. In our repeats of gradients over 0.3 × 10²¹ V/m² that passed our other checks, our DFT code's and VASP's sizes differed by over a quarter at 3 of 36 sites of Pd and 12 of 55 of Pt."], "caution": "Some of these results are doubtful; see the notes after them.", "values": {"sites": {"Pd": {"Vzz_1e21_V_per_m2": -1.91, "asymmetry": 0.06, "Vzz_axis": "towards a neighbouring Te", "isotope": "105Pd", "quadrupole_coupling_size_MHz": 30.5, "highest_NQR_line_MHz": 9.15}, "Te1": {"Vzz_1e21_V_per_m2": 37.8, "asymmetry": 0.88}, "Te2": {"Vzz_1e21_V_per_m2": 22.3, "asymmetry": 0.81}}}, "structure": {"cell": {"a": 7.358, "b": 7.009, "c": 5.452}, "sites": [["Pd", "2a", 0, 0, 0], ["Te", "4g", 0.25, 0.205, 0.25], ["Te", "4h", 0, 0.2923, 0.6781]], "relaxed_in": "r²SCAN+rVV10", "starting_structure": "a calculated one from the Alexandria database"}, "ground_state": {"method": "r²SCAN+rVV10", "program": "our DFT code", "energy_above_hull_meV_per_atom": 69, "magnetic_order": "none"}, "notes_on_the_results": {"notes": ["Among the atoms of Pd, Vzz lies along 2 different directions.", "By Löwdin's projections, Pd's d orbitals hold 9.15 electrons, and dxy + dx²−y² − (dxz + dyz)/2 − dz² is −0.03, with z along the axis of Vzz. These counts move charge from anions to cations, so they compare only between sites with like neighbours, and to about 0.03 electron. A positive imbalance makes Vzz more positive, but uneven p orbitals, which aren't counted, often outweigh it.", "At Te1 and Te2, a coarser mesh of k-points may change the gradient by up to a quarter, or by 0.04 × 10²¹ V/m² where it is small.", "Where the asymmetry is near 1, Vzz's sign and axis say little."]}, "run_times": {"this_property": ["Our DFT code, r²SCAN+rVV10 single point with electric field gradients, 2 runs (10 atoms): 16 s (672 k-points) and 31 s (1,408 k-points) on 16 vCPUs (AMD EPYC).", "Our DFT code, r²SCAN+rVV10 single point (10 atoms, 300 k-points): 16 s on 16 vCPUs (AMD EPYC).", "Together these used 17 vCPU-minutes."]}}